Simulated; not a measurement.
{"formula": "Co9S8", "space_group": "Fm-3m", "property": "pair of antisites", "of": {"defect": "Co and S on each other's sites", "charge": 0}, "method": {"name": "r²SCAN supercell, relaxed in a fixed cell", "program": "dft", "known_error": "It wasn't checked against measurement; in our tests larger cells changed it by up to 0.52 eV, and may change it by more where the two atoms aren't neighbours or leave their sites."}, "notes": ["An element's sites are numbered in the order in which the structure lists them.", "The remaining notes are on the crystal's structure and ground state.", "r²SCAN puts the magnetic metals Cr, Fe and Co too low in energy beside many of their compounds, so this crystal's energy above the hull may be too high."], "caution": "Some of these results are doubtful; see the notes after them.", "values": {"energy_to_exchange_two_nearby_atoms_eV": null}, "structure": {"cell": {"a": 9.724}, "sites": [["Co", "4a", 0, 0, 0], ["Co", "32f", 0.3738, 0.3738, 0.3738], ["S", "8c", 0.25, 0.25, 0.25], ["S", "24e", 0.2387, 0, 0]], "relaxed_in": "r²SCAN", "starting_structure": "a measured one from the Crystallography Open Database"}, "ground_state": {"method": "r²SCAN", "program": "dft", "energy_above_hull_meV_per_atom": 50, "magnetic_order": "antiferromagnetic", "kind_of_order_is_decided_in_this_method": false}, "notes_on_the_results": {"notes": ["Those differ slightly, which adds to the error of any difference between the runs, and can by itself fail a check.", "Its energy isn't settled. It changes the moments of atoms over 5.2 Å away by up to 0.6 μB, so the supercell has left the crystal's magnetic state. A pair that lies 0.99 eV above the cheapest fails a check. It changes the moments of atoms over 5.2 Å away by up to 0.7 μB, so the supercell has left the crystal's magnetic state. In a supercell of 68 atoms that repeats every 9.7 Å, the calculation gave 5.63 eV for the exchange of Co2–S1 (2.08 Å). The cell's net moment changed by 2.18 μB. A lone swap's energy in this crystal may be very different, so nothing here counts as a value. A learned potential (PET-OMat) gave DFT its first guess. Another Co2–S2 (2.18 Å) doesn't count, since on relaxing one of the two atoms goes back to its own site. But the exchange of another Co2–S2 (2.18 Å) then leaves another defect, with an atom of Co 2.2 Å from the nearest Co site. That takes only about 2.0 eV, on the relaxation's k-points and with no further check, so the crystal may disorder more easily than its swap suggests.", "The remaining notes are on the crystal's structure and ground state.", "Its volume ends 6% smaller than in the measured structure from which it began, which is beyond the usual error.", "An atom of Co has a shortest bond of 2.32 Å, against 2.48 in the starting structure. So it may have ended in a lower spin state than the real crystal's, and then the structure, moments and gap aren't the real one's.", "Learned potentials relaxed some other structures of this formula and put them higher, and DFT didn't calculate them, so one may still be lower.", "The magnetic order is undecided, since the lowest states are too close to rank with confidence. DFT often gives a metal weak moments that the real one lacks, so this one's may not be real."]}, "run_times": {"this_property": ["The learned potential PET-OMat, relaxations of a supercell with an antisite pair, 2 runs (68 atoms): 44 s (6 defect positions) and 87 s (4 defect positions) on 16 vCPUs (AMD EPYC).", "r²SCAN relaxation in a fixed cell, with its SCF unconverged, 6 runs (68 atoms, 3×3×3 k-mesh, spin-polarised): 27 min to 1.8 h each on 16 vCPUs (AMD EPYC), summing to 4.6 h.", "r²SCAN relaxation in a fixed cell, 3 runs (68 atoms, 3×3×3 k-mesh, spin-polarised, 8 steps): 2.4 to 4.1 h each on 32 vCPUs, summing to 9.1 h.", "r²SCAN single point, 8 runs (spin-polarised): from 48 s (17 atoms, 600 k-points) to 19 min (68 atoms, 150 k-points) on 16 vCPUs (AMD EPYC), summing to 68 min.", "r²SCAN single point (17 atoms, 108 k-points, spin-polarised): 52 s on 4 vCPUs (AMD EPYC).", "r²SCAN relaxation in a fixed cell, 4 runs (68 atoms, 3×3×3 k-mesh, spin-polarised): from 4.0 min (8 steps) to 84 min (42 steps) on 16 vCPUs (AMD EPYC), summing to 1.9 h.", "r²SCAN relaxation in a fixed cell, unfinished (68 atoms, 3×3×3 k-mesh, spin-polarised): 5.0 h on 32 vCPUs (AMD EPYC).", "r²SCAN single point, with its SCF unconverged (68 atoms, 3×3×3 k-mesh, spin-polarised): 28 min on 16 vCPUs (AMD EPYC).", "r²SCAN single point (68 atoms, 3×3×3 k-mesh, spin-polarised): 30 min on 32 vCPUs (Intel Xeon).", "r²SCAN relaxation in a fixed cell, out of memory (68 atoms, 3×3×3 k-mesh, spin-polarised): 6 s on 32 vCPUs (AMD EPYC).", "Together these used 598 vCPU-hours.", "Its runs, timed or not, include those on the perfect crystal."]}}